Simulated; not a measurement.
{"formula": "NdPtGa", "space_group": "Pnma", "property": "orbital make-up of the electronic states", "method": {"name": "r²SCAN, with Löwdin's projections of the states", "program": "our DFT code", "known_error": "In our tests on 61 crystals, our DFT code and VASP agreed within 0.05 eV on a centre and 1 point on a share nine times in ten, but another choice of orbitals often changes a share by 10 to 60% of itself, and typically moves a centre by 0.1 eV, or by 0.3 for an early metal's d and 0.7 for a metal's p."}, "notes": ["Our DFT code projects the states on free atoms' orbitals, made orthogonal by Löwdin's method, and our own script averages over energy, so counts and shares are approximate.", "A shell's centre is the mean energy of the middle 80% of its filled states, over all its element's atoms, and its marks are the means around their 10% and 90% points. Its count includes its share of the bonds, so a formally empty shell has one too.", "Energies are from the Fermi level, and states are counted down to −12 eV, or −17 for Nd 5d, Ga 4s and Ga 4p. A shell may have gaps between its marks, so its centre is a mean and needn't be a level. Weight in a distant band can pull a mark far out, and the centre too.", "Densities of states are of both spins, and are converged to about 5%, except beside narrow peaks and in dips. Those at the Fermi level are averaged over about 0.1 eV, so beside a steep edge they take in its tail.", "The rest of the states lies in shells that aren't named, such as most elements' outer s, or in no orbital, as between the atoms. Most metals' empty p shells aren't projected on, so their neighbours' counts and shares take in part of that weight.", "The d shell of Nd is wide enough to take in part of the neighbours' states, so its weight in the filled states and at the Fermi level can be too high.", "These states are calculated without spin–orbit coupling, which would split Pt 5d.", "The remaining notes are on the crystal's structure and ground state.", "Nd is calculated as trivalent, with its 4f electrons held in the core, so their moment and levels are left out. Its PAW file is pslibrary's, regenerated with an added f projector that was set by agreement with VASP.", "The ground state's values with spin–orbit coupling are our DFT code's without it, plus the changes that VASP finds in r²SCAN, since our DFT code can't add it with our PAW files that hold 4f electrons in the core."], "caution": "The crystal's structure or ground state is in some doubt; see the notes after the results.", "values": {"filled_shells": {"Nd 5d": {"electrons_per_atom": 2.2, "centre_eV": -2.7, "lower_mark_eV": -6.3, "upper_mark_eV": -0.4}, "Pt 5d": {"electrons_per_atom": 8.9, "centre_eV": -3.55, "lower_mark_eV": -4.6, "upper_mark_eV": -2.4}, "Ga 4s": {"electrons_per_atom": 1.2, "centre_eV": -6.62, "lower_mark_eV": -8.3, "upper_mark_eV": -1.9}, "Ga 4p": {"electrons_per_atom": 2.2, "centre_eV": -2.75, "lower_mark_eV": -5.4, "upper_mark_eV": -0.4}}, "states_at_the_fermi_level_per_eV_per_atom": 0.54, "mean_states_per_eV_per_atom_in_ranges_from_the_fermi_level": {"−1.5 to 0 eV": 0.51, "−0.3 to 0 eV": 0.49, "0 to 0.3 eV": 0.59, "0 to 1.5 eV": 0.55}, "shares_at_the_fermi_level_percent": {"Nd 5d": 39, "Ga 4p": 36, "Pt 5d": 12, "Ga 4s": 3, "the rest": 10}, "states_at_the_fermi_level_per_eV_per_atom_of_its_element": {"Nd 5d": 0.62, "Pt 5d": 0.2, "Ga 4s": 0.043, "Ga 4p": 0.58}}, "structure": {"cell": {"a": 7.179, "b": 4.482, "c": 7.735}, "sites": [["Nd", "4c", 0.0176, 0.25, 0.1973], ["Pt", "4c", 0.2856, 0.25, 0.9037], ["Ga", "4c", 0.1693, 0.25, 0.5767]], "relaxed_in": "r²SCAN", "starting_structure": "a calculated one from the Materials Project"}, "ground_state": {"method": "r²SCAN", "program": "our DFT code", "energy_above_hull_meV_per_atom": 0, "magnetic_order_without_4f_moments": "none"}, "notes_on_the_results": {"notes": ["Within 1.5 eV of the Fermi level the density of states, per eV and atom and averaged over about 0.1 eV, is highest (0.74) at +1.40 eV. Within 1.5 eV of the Fermi level it is lowest (0.22) at the lower end of that range.", "The remaining notes are on the crystal's structure and ground state.", "Learned potentials relaxed some other structures of this formula and put them higher, and DFT didn't calculate them, so one may still be lower."]}, "run_times": {"this_property": ["Our DFT code, r²SCAN single point with density of states (12 atoms, 200 k-points, 1,215-point k-mesh for the density of states): 40 s on 16 vCPUs (AMD EPYC)."]}}